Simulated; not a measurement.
{"formula": "Ca3Pd5Zn6", "space_group": "Pmmn", "property": "orbital make-up of the electronic states", "method": {"name": "r²SCAN, with Löwdin's projections of the states", "program": "our DFT code", "known_error": "In our tests on 61 crystals, our DFT code and VASP agreed within 0.05 eV on a centre and 1 point on a share nine times in ten, but another choice of orbitals often changes a share by 10 to 60% of itself, and typically moves a centre by 0.1 eV, or by 0.3 for an early metal's d and 0.7 for a metal's p."}, "notes": ["Our DFT code projects the states on free atoms' orbitals, made orthogonal by Löwdin's method, and our own script averages over energy, so counts and shares are approximate.", "A shell's centre is the mean energy of the middle 80% of its filled states, over all its element's atoms, and its marks are the means around their 10% and 90% points. Its count includes its share of the bonds, so a formally empty shell has one too.", "In our tests against measurement (in arXiv:1505.05245 and arXiv:2007.11150), r²SCAN put the d states of Zn and Cd 1.6 to 3.2 eV too high.", "Energies are from the Fermi level, and states are counted down to −12 eV, or −17 for Zn 3d. A shell may have gaps between its marks, so its centre is a mean and needn't be a level. Weight in a distant band can pull a mark far out, and the centre too.", "Densities of states are of both spins, and are converged to about 5%, except beside narrow peaks and in dips. Those at the Fermi level are averaged over about 0.1 eV, so beside a steep edge they take in its tail.", "The empty d shell of Ca is projected on for the shares, and not for the counts.", "The d shell of Ca is wide enough to take in part of the neighbours' states, so its weight at the Fermi level can be too high."], "caution": "Some of these results are doubtful; see the notes after them.", "values": {"filled_shells": {"Pd 4d": {"electrons_per_atom": 9.6, "centre_eV": -3.12, "lower_mark_eV": -4.5, "upper_mark_eV": -2.1}, "Zn 3d": {"electrons_per_atom": 10.0, "centre_eV": -7.37, "lower_mark_eV": -7.7, "upper_mark_eV": -7.0}}, "states_at_the_fermi_level_per_eV_per_atom": 0.39, "mean_states_per_eV_per_atom_in_ranges_from_the_fermi_level": {"−1.5 to 0 eV": 0.34, "−0.3 to 0 eV": 0.36, "0 to 0.3 eV": 0.41, "0 to 1.5 eV": 0.43}, "shares_at_the_fermi_level_percent": {"Ca 3d": 20, "Pd 4d": 15, "Zn 3d": 1, "the rest": 64}, "states_at_the_fermi_level_per_eV_per_atom_of_its_element": {"Ca 3d": 0.37, "Pd 4d": 0.16, "Zn 3d": 0.006}}, "structure": {"origin_choice": 2, "cell": {"a": 4.25, "b": 12.66, "c": 9.374}, "sites": [["Ca", "2a", 0.25, 0.25, 0.2402], ["Ca", "4e", 0.25, 0.5591, 0.2518], ["Pd", "2a", 0.25, 0.25, 0.707], ["Pd", "4e", 0.25, 0.1347, 0.9612], ["Pd", "4e", 0.25, 0.5858, 0.6322], ["Zn", "2b", 0.25, 0.75, 0.0573], ["Zn", "2b", 0.25, 0.75, 0.4707], ["Zn", "4e", 0.25, 0.1031, 0.5169], ["Zn", "4e", 0.25, 0.5684, 0.9105]], "relaxed_in": "r²SCAN", "starting_structure": "a calculated one from the Alexandria database"}, "ground_state": {"method": "r²SCAN", "program": "our DFT code", "energy_above_hull_meV_per_atom": 37, "magnetic_order": "none"}, "notes_on_the_results": {"notes": ["Within 1.5 eV of the Fermi level the density of states, per eV and atom and averaged over about 0.1 eV, is highest (0.47) at +0.95 eV. Within 1.5 eV of the Fermi level it is lowest (0.30) at −0.90 eV.", "The rest of the states lies in shells that aren't named, such as most elements' outer s, or in no orbital, as between the atoms. At the Fermi level it is so large that the named shells are a poor description. Most metals' empty p shells aren't projected on, so their neighbours' counts and shares take in part of that weight."]}, "run_times": {"this_property": ["Our DFT code, r²SCAN single point with density of states, 2 runs (28 atoms, 96 k-points, 672-point k-mesh for the density of states): 2.7 to 3.1 min each on 16 vCPUs (Intel Xeon).", "Of these, the runs added for the analysis of the shells (methods run: r²SCAN) used 43 vCPU-minutes.", "Of these, the runs added for the analysis of the Fermi level (methods run: r²SCAN) used 50 vCPU-minutes.", "A calculation may also rest on runs that weren't added for it."]}}